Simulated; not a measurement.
{"series": "SiIOCH(CH2N(CH3)2)(CH3)* → SiOCH(CH2N(CH3)2)(CH3)* + I*, on the clean faces of conductors", "what_changes": "the face", "about": "These values are gathered from the members' own records, and the series may have further members that aren't given here. A pair of members is compared in the methods that have both. The methods disagree on it if two put it in opposite orders, each by more than any stated margin, and it's otherwise too close to tell if one is within that margin. Signs are counted likewise. A percentage is null where the mean size is within the margin. Agreement between methods doesn't show that they're right.", "quantities": [{"quantity": "the reaction's energy, in eV", "methods_and_checks": ["Plane-wave PAW DFT. rev-vdW-DF2 made the structures and vibrations, from starts that learned potentials proposed, and r²SCAN+rVV10, optB88-vdW and RPBE are single points on those structures. optB88-vdW is close kin to rev-vdW-DF2, so their agreement shows little, and RPBE has no dispersion, so it binds large fragments too weakly. A star marks what is adsorbed. Each fragment is alone in its cell on a clean face, where a film that grows is crowded and rough. Energies are electronic, with no zero-point energy unless they say so. Against 9 binding energies of H, O and small molecules on Ru, Rh and Ir, derived from measurements, the mean absolute error was 0.33 eV (29% of the mean size) in rev-vdW-DF2, 0.49 (43%) in r²SCAN+rVV10, 0.33 (29%) in optB88-vdW and 0.29 (25%) in RPBE. In rev-vdW-DF2, all of them were too strong. RPBE's error is mostly that of NH₃ and two alkanes, which it binds too weakly or not at all. In rev-vdW-DF2, 7 differences between them of over 0.2 eV (0.61 on average) were 25% off, and 100% had the right sign. So rev-vdW-DF2 missed our pass mark (0.2 eV and 25%, with differences under 50% off and 85% right in sign). Trends between faces are barely tested. No measured case had a halogen, a precursor or a large ligand, or was on Mo or a compound."], "members": [{"member": "NiSi(010)", "rev-vdW-DF2": -0.19, "r²SCAN+rVV10": -0.15, "optB88-vdW": -0.12, "RPBE": -0.34}, {"member": "NiSi(111)", "rev-vdW-DF2": -1.05, "r²SCAN+rVV10": -1.3, "optB88-vdW": -0.99, "RPBE": -1.15}, {"member": "NiSi₂(111)", "rev-vdW-DF2": -0.17, "r²SCAN+rVV10": -0.2, "optB88-vdW": -0.14, "RPBE": -0.11}, {"member": "δ-Ni₂Si(100)", "rev-vdW-DF2": -0.48, "r²SCAN+rVV10": -0.68, "optB88-vdW": -0.39, "RPBE": -0.55}], "agreement": {"margin": 0.05, "all methods but RPBE": {"on_each_member's_sign": {"agree": 4, "disagree": 0}, "on_each_pair's_order": {"agree": 5, "disagree": 0, "too_close_to_tell": 1}}, "all methods": {"on_each_member's_sign": {"agree": 4, "disagree": 0}, "on_each_pair's_order": {"agree": 5, "disagree": 0, "too_close_to_tell": 1}}, "r²SCAN+rVV10 against rev-vdW-DF2": {"on_each_member's_sign": {"agree": 4, "disagree": 0}, "on_each_pair's_order": {"agree": 5, "disagree": 0, "too_close_to_tell": 1}, "mean_difference": -0.11, "mean_absolute_difference_as_percent_of_the_mean_size": 27.5, "mean_absolute_difference_in_changes_between_members_as_percent_of_their_mean_size": 35.5}, "optB88-vdW against rev-vdW-DF2": {"on_each_member's_sign": {"agree": 4, "disagree": 0}, "on_each_pair's_order": {"agree": 5, "disagree": 0, "too_close_to_tell": 1}, "mean_difference": 0.0625, "mean_absolute_difference_as_percent_of_the_mean_size": 13.2, "mean_absolute_difference_in_changes_between_members_as_percent_of_their_mean_size": 6.5}, "RPBE against rev-vdW-DF2": {"on_each_member's_sign": {"agree": 4, "disagree": 0}, "on_each_pair's_order": {"agree": 5, "disagree": 0, "too_close_to_tell": 1}, "mean_difference": -0.065, "mean_absolute_difference_as_percent_of_the_mean_size": 20.1, "mean_absolute_difference_in_changes_between_members_as_percent_of_their_mean_size": 22.5}}}, {"quantity": "the barrier, as the rise from the reactants to the highest of them, the top and the products, in eV", "methods_and_checks": ["Plane-wave PAW DFT. rev-vdW-DF2 made the structures and vibrations, from starts that learned potentials proposed, and r²SCAN+rVV10, optB88-vdW and RPBE are single points on those structures. optB88-vdW is close kin to rev-vdW-DF2, so their agreement shows little, and RPBE has no dispersion, so it binds large fragments too weakly. A star marks what is adsorbed. Each fragment is alone in its cell on a clean face, where a film that grows is crowded and rough. Energies are electronic, with no zero-point energy unless they say so. Against 15 barriers of small molecules on Ru, Rh, Ir and NiAl, derived from measurements (three are those of functionals that match molecular beams, one of them RPBE), the mean absolute error was 0.41 eV (46% of the mean size) in rev-vdW-DF2, 0.50 (55%) in r²SCAN+rVV10, 0.35 (39%) in optB88-vdW and 0.16 (18%) in RPBE. On average rev-vdW-DF2 put the 7 from the gas 0.56 eV (77%) too low, the 5 splittings on the surface 0.29 eV (31%) too low and the 3 recombinations 0.28 eV (22%) too high. In rev-vdW-DF2, 29 differences between them of over 0.2 eV (0.87 on average) were 58% off, and 86% had the right sign. So rev-vdW-DF2 missed our pass mark (0.2 eV and 25%, with differences under 50% off and 85% right in sign). RPBE met it. Trends between faces are barely tested. No measured case had a halogen, a precursor or a large ligand, or was on Mo or a silicide."], "members": [{"member": "NiSi(010)", "rev-vdW-DF2": 0.23, "r²SCAN+rVV10": 0.31, "optB88-vdW": 0.24, "RPBE": 0.26}, {"member": "NiSi(111)", "rev-vdW-DF2": 0.03, "r²SCAN+rVV10": 0.04, "optB88-vdW": 0.04, "RPBE": 0.05}, {"member": "NiSi₂(111)", "rev-vdW-DF2": 0.03, "r²SCAN+rVV10": 0.04, "optB88-vdW": 0.04, "RPBE": 0.01}, {"member": "δ-Ni₂Si(100)", "note": "The saddle's mode hardly changes the reacting Si–I distance, so it's mainly another motion, such as a turn, a slide or an approach to the slab.", "rev-vdW-DF2": 0.17, "r²SCAN+rVV10": 0.16, "optB88-vdW": 0.15, "RPBE": 0.23}], "agreement": {"margin": 0.05, "all methods but RPBE": {"on_each_member's_sign": {"agree": 2, "disagree": 0, "too_close_to_tell": 2}, "on_each_pair's_order": {"agree": 5, "disagree": 0, "too_close_to_tell": 1}}, "all methods": {"on_each_member's_sign": {"agree": 2, "disagree": 0, "too_close_to_tell": 2}, "on_each_pair's_order": {"agree": 4, "disagree": 0, "too_close_to_tell": 2}}, "r²SCAN+rVV10 against rev-vdW-DF2": {"on_each_member's_sign": {"agree": 2, "disagree": 0, "too_close_to_tell": 2}, "on_each_pair's_order": {"agree": 5, "disagree": 0, "too_close_to_tell": 1}, "mean_difference": 0.0225, "mean_absolute_difference_as_percent_of_the_mean_size": 23.9, "mean_absolute_difference_in_changes_between_members_as_percent_of_their_mean_size": 36.5}, "optB88-vdW against rev-vdW-DF2": {"on_each_member's_sign": {"agree": 2, "disagree": 0, "too_close_to_tell": 2}, "on_each_pair's_order": {"agree": 5, "disagree": 0, "too_close_to_tell": 1}, "mean_difference": 0.0025, "mean_absolute_difference_as_percent_of_the_mean_size": 10.9, "mean_absolute_difference_in_changes_between_members_as_percent_of_their_mean_size": 12.2}, "RPBE against rev-vdW-DF2": {"on_each_member's_sign": {"agree": 2, "disagree": 0, "too_close_to_tell": 2}, "on_each_pair's_order": {"agree": 4, "disagree": 0, "too_close_to_tell": 2}, "mean_difference": 0.0225, "mean_absolute_difference_as_percent_of_the_mean_size": 28.3, "mean_absolute_difference_in_changes_between_members_as_percent_of_their_mean_size": 33.8}}}]}